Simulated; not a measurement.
{"material": "amorphous SiO₂/largely crystalline HfO₂ with an oxide layer of 75% P and 25% Ge", "family": "dipole layers between amorphous silica and largely crystalline hafnia", "design": {"dopant": "P", "codopant": "Ge", "share": 25}, "added_cations_1e14_per_cm2": {"Ge": 1.81, "P": 5.44}, "method": "Learned potentials made this structure. NEP89 quenched the two films, and PET-MAD relaxed them, and then, with every mass set to 25 u, melted the middle of the stack at 5000 K, held it at 3200 K for 4.5 ps, cooled it to 1400 K in 9 ps and then to 100 K, and relaxed it. r²SCAN at 500 eV (PAW, Γ point, dipole correction) then relaxed it for up to 12 steps, towards 0.12 eV/Å. Atoms tagged 0 stayed where the potentials put them, and those tagged 2 moved as one body. The undoped stacks' and crystalline oxides' values were calculated beforehand in the DFT code, with the same PAW files. A threshold shift is the vacuum step of a blank, which is the same stack with a layer of HfO₂, less this stack's. In trials with P alone, no chain of bonds joined the silica to the hafnia in 3 of 16 cells. The shift of such a cell is that of two separate faces with the oxide between them, and not of a bonded gate stack.", "check_against_measurements": "This method missed its check: for six elements, differences between mean shifts were 0.32 V off, where 0.25 was allowed and predicting no change gives 0.44. That supports a large change's direction, and not its size. The other quantities are unchecked. No measured shift was compared for Ge. No measured shift was compared for P.", "limits": "There is no silicon channel, gate metal or fixed charge, and the layer was put at the interface by hand. The potentials have no explicit long-range electrostatics. PET-MAD's energies favour large dipoles more than r²SCAN's do, so it probably exaggerates differences between layers. The slab's free faces can set its gap. The melt's height is fixed by an assumed volume for each oxide, which the added thickness mostly repeats.", "note": "This is one small glass. Its step scatters from glass to glass by 0.6 to 1.2 V, depending on the layer, so only the mean of many is a prediction. A state's shares are as the DFT code divides it among the atoms, and another division would give other shares.", "zero_of_the_shifts": "The blank only adds HfO₂ to HfO₂, which should shift nothing, yet its vacuum step lies 0.26 ± 0.05 V from that of the stack with no layer, for an unknown cause. So the zero of these shifts is unsure by about that much, and those from the blank were mostly more negative than the measured ones. This layer's mean shift is negative from the blank and positive from the stack with no layer, so the calculation doesn't show which way it moves a threshold.", "threshold_shift_of_all_cells_V": {"mean": -0.185, "standard_error": 0.107, "cells": 119, "mean_from_the_stack_with_no_layer": 0.08}, "left_out_of_the_mean_because": "the gap was under 0.2 eV", "r2SCAN": {"vacuum_step_hafnia_less_silica_eV": -1.547, "slab_gap_eV": 0.026, "highest_filled_state_shares": {"Si": 0.04, "O": 0.88, "Hf": 0.0, "P": 0.0, "Ge": 0.08}, "lowest_empty_state_shares": {"Si": 0.01, "O": 0.65, "Hf": 0.01, "P": 0.01, "Ge": 0.31}, "threshold_shift_V": -0.305, "largest_force_left_eV_per_angstrom": 0.24, "dopants": {"Ge": {"effective_coordination_number": 3.43, "oxygen_bond_angstrom": 1.785, "share_of_its_oxygens_on_Si": 0.14, "share_of_its_oxygens_on_Hf": 0.57}, "P": {"effective_coordination_number": 3.89, "oxygen_bond_angstrom": 1.538, "share_of_its_oxygens_on_Si": 0.09, "share_of_its_oxygens_on_Hf": 0.7}}, "Si_O_Si_bridges": 46, "oxygens_on_one_Si": 4, "O_O_bonds": 0}, "structure_from_the_learned_potentials": {"cell_angstrom": [10.5, 10.5, 30.0], "elements": "Si Si Si O O O O O Si O O O O O O O O O Si O Si O O O Si O O O O O Si O Si O O Si Si O Si Si Si O O O Si O O O Si O O Si O Si Si O O O O O O O O Si O O O Si Si O Si Si Hf O O Hf Hf O Hf O O O O O O Hf O Hf O Hf Hf O O Hf Hf O O O O Hf O O Hf O O O O Hf Hf Hf O Hf O O O O O Hf O O O O O Hf O Hf Hf O Hf O O O Hf O Hf O O O O O Hf O O O O O P O Ge O P O P P O O P O O O O O P O O O O Ge O O O", "tags": "101000110010010110110100101010110101100011110110011011010001100101011000122122212221121222221212122211121121112211112121112121221111222221211121111111111111111111111111111", "positions_angstrom": [[5.255, 9.438, 10.684], [5.356, 6.507, 5.872], [5.496, 1.632, 9.191], [4.18, 5.397, 5.711], [1.628, 4.806, 5.639], [1.114, 8.47, 7.806], [4.745, 2.493, 10.323], [7.118, 5.577, 11.444], [8.049, 5.33, 6.084], [6.78, 2.412, 8.536], [0.227, 2.001, 12.444], [6.089, 2.103, 6.02], [2.906, 4.525, 7.935], [2.992, 2.324, 12.368], [0.042, 10.028, 6.007], [8.683, 3.558, 11.845], [4.879, 6.649, 12.386], [6.75, 5.894, 5.278], [3.162, 5.537, 9.265], [6.13, 9.579, 12.08], [1.043, 8.726, 6.214], [5.556, 8.121, 9.765], [2.514, 9.02, 5.654], [9.442, 9.755, 8.34], [0.421, 2.156, 9.358], [4.476, 9.098, 7.558], [3.628, 9.4, 10.854], [7.927, 3.803, 6.592], [1.823, 10.42, 12.319], [8.487, 1.21, 6.789], [8.671, 5.028, 11.17], [0.531, 3.722, 9.378], [0.017, 8.71, 8.964], [10.05, 5.833, 11.664], [3.513, 2.834, 5.998], [1.674, 1.479, 11.874], [9.27, 2.054, 11.67], [0.571, 7.324, 5.553], [4.574, 1.642, 6.371], [4.758, 7.742, 8.392], [4.539, 2.597, 11.928], [9.535, 1.669, 10.13], [5.844, 0.21, 9.863], [5.522, 1.533, 12.656], [0.358, 5.767, 5.992], [2.066, 5.54, 10.514], [1.676, 1.56, 10.253], [5.62, 6.753, 7.454], [9.351, 6.058, 8.518], [1.691, 7.725, 11.714], [8.738, 5.006, 9.561], [4.083, 9.208, 5.977], [4.635, 5.352, 10.049], [1.157, 6.192, 11.737], [9.804, 0.37, 7.211], [9.737, 7.376, 9.38], [4.896, 7.964, 5.252], [0.142, 5.61, 7.613], [4.504, 1.344, 7.976], [8.13, 1.012, 12.191], [5.056, 4.077, 12.308], [0.369, 1.413, 7.916], [4.37, 0.25, 5.553], [5.474, 5.418, 11.478], [9.456, 5.36, 5.257], [0.884, 9.418, 10.118], [3.315, 7.041, 8.558], [2.036, 9.223, 11.248], [6.722, 0.458, 12.756], [8.207, 6.273, 7.404], [3.06, 4.377, 6.312], [7.349, 2.369, 7.0], [6.0, 6.457, 16.495], [9.895, 5.162, 24.691], [6.398, 7.969, 24.747], [8.251, 5.495, 20.574], [1.148, 9.12, 24.316], [9.897, 10.412, 24.692], [8.145, 3.87, 24.32], [2.627, 8.733, 19.606], [1.147, 7.65, 22.925], [1.145, 5.126, 22.733], [2.895, 5.163, 24.687], [9.422, 4.058, 16.782], [1.106, 6.732, 18.431], [2.897, 1.287, 23.217], [4.428, 3.147, 17.147], [8.148, 9.119, 24.32], [6.393, 2.72, 24.747], [6.396, 1.283, 23.222], [1.146, 3.87, 24.315], [8.144, 2.399, 22.934], [6.338, 1.354, 21.149], [2.897, 6.536, 23.217], [8.191, 2.079, 20.557], [4.655, 10.376, 22.734], [1.992, 9.71, 16.936], [2.897, 7.973, 24.742], [4.652, 5.127, 22.735], [4.647, 3.87, 24.317], [2.867, 1.359, 21.149], [5.86, 0.801, 18.602], [1.209, 7.577, 20.305], [8.147, 7.649, 22.931], [7.034, 0.235, 14.352], [6.38, 6.204, 21.093], [8.146, 5.123, 22.737], [4.195, 7.584, 19.423], [0.831, 3.186, 20.935], [4.536, 0.674, 20.334], [4.649, 7.651, 22.929], [9.894, 1.284, 23.22], [3.387, 7.059, 17.446], [9.432, 3.866, 20.786], [9.917, 6.567, 21.07], [6.842, 3.815, 20.133], [8.146, 10.374, 22.737], [6.159, 2.757, 18.188], [6.396, 5.16, 24.694], [5.282, 9.235, 20.03], [4.69, 5.57, 19.075], [8.667, 5.627, 18.607], [1.145, 10.376, 22.733], [10.04, 2.087, 17.414], [9.9, 7.972, 24.743], [6.779, 9.5, 18.569], [4.65, 9.12, 24.318], [1.144, 2.399, 22.926], [2.805, 3.119, 18.513], [6.46, 1.906, 16.14], [8.275, 2.306, 18.535], [0.762, 2.806, 18.973], [6.398, 6.534, 23.221], [4.647, 2.401, 22.928], [9.896, 6.535, 23.219], [6.397, 10.41, 24.696], [2.898, 10.413, 24.686], [8.864, 1.31, 15.834], [2.894, 2.722, 24.741], [4.631, 2.786, 19.625], [4.878, 4.586, 20.671], [2.619, 4.016, 20.37], [9.897, 2.722, 24.744], [8.24, 10.497, 19.895], [3.125, 0.991, 18.46], [1.484, 6.398, 15.87], [7.438, 0.759, 15.756], [8.686, 8.617, 18.577], [4.454, 2.434, 15.42], [10.483, 9.224, 20.242], [9.479, 9.755, 19.252], [1.576, 1.802, 16.8], [2.575, 0.546, 17.024], [2.089, 6.268, 17.326], [3.053, 7.625, 14.317], [1.56, 5.853, 13.352], [1.586, 7.08, 14.408], [8.077, 6.254, 16.25], [0.516, 8.046, 14.233], [2.251, 4.763, 17.459], [6.904, 4.502, 17.255], [7.263, 10.067, 16.676], [8.385, 5.086, 17.203], [3.732, 0.801, 16.005], [5.841, 7.731, 14.989], [5.854, 7.796, 17.992], [4.755, 5.458, 15.231], [4.628, 6.814, 14.109], [2.985, 6.669, 21.016], [10.105, 0.245, 18.267], [10.047, 1.526, 21.154]]}, "structure_after_r2SCAN": {"cell_angstrom": [10.5, 10.5, 30.0], "elements": "Si Si Si O O O O O Si O O O O O O O O O Si O Si O O O Si O O O O O Si O Si O O Si Si O Si Si Si O O O Si O O O Si O O Si O Si Si O O O O O O O O Si O O O Si Si O Si Si Hf O O Hf Hf O Hf O O O O O O Hf O Hf O Hf Hf O O Hf Hf O O O O Hf O O Hf O O O O Hf Hf Hf O Hf O O O O O Hf O O O O O Hf O Hf Hf O Hf O O O Hf O Hf O O O O O Hf O O O O O P O Ge O P O P P O O P O O O O O P O O O O Ge O O O", "tags": "101000110010010110110100101010110101100011110110011011010001100101011000122122212221121222221212122211121121112211112121112121221111222221211121111111111111111111111111111", "positions_angstrom": [[5.227, 9.403, 10.58], [5.356, 6.507, 5.872], [5.536, 1.562, 9.162], [4.18, 5.397, 5.711], [1.628, 4.806, 5.639], [1.114, 8.47, 7.806], [4.801, 2.283, 10.399], [7.13, 5.505, 11.38], [8.049, 5.33, 6.084], [6.78, 2.412, 8.536], [0.21, 1.895, 12.457], [6.089, 2.103, 6.02], [2.906, 4.525, 7.935], [3.0, 2.258, 12.41], [0.042, 10.028, 6.007], [8.727, 3.532, 11.836], [4.9, 6.507, 12.394], [6.75, 5.894, 5.278], [3.179, 5.527, 9.236], [6.055, 9.556, 11.974], [1.043, 8.726, 6.214], [5.554, 8.043, 9.768], [2.514, 9.02, 5.654], [9.442, 9.755, 8.34], [0.428, 2.099, 9.378], [4.476, 9.098, 7.558], [3.604, 9.398, 10.746], [7.927, 3.803, 6.592], [1.86, 10.349, 12.33], [8.487, 1.21, 6.789], [8.693, 4.99, 11.137], [0.537, 3.671, 9.471], [0.017, 8.71, 8.964], [10.045, 5.826, 11.615], [3.513, 2.834, 5.998], [1.676, 1.405, 11.903], [9.269, 2.021, 11.664], [0.571, 7.324, 5.553], [4.574, 1.642, 6.371], [4.758, 7.742, 8.392], [4.548, 2.505, 11.966], [9.542, 1.613, 10.132], [5.908, 0.103, 9.726], [5.489, 1.462, 12.869], [0.358, 5.767, 5.992], [2.06, 5.499, 10.448], [1.683, 1.52, 10.28], [5.62, 6.753, 7.454], [9.351, 6.058, 8.518], [1.721, 7.666, 11.695], [8.784, 4.946, 9.528], [4.083, 9.208, 5.977], [4.64, 5.274, 10.02], [1.159, 6.136, 11.667], [9.804, 0.37, 7.211], [9.729, 7.376, 9.378], [4.896, 7.964, 5.252], [0.142, 5.61, 7.613], [4.504, 1.344, 7.976], [8.049, 1.038, 12.14], [5.12, 3.97, 12.268], [0.369, 1.413, 7.916], [4.37, 0.25, 5.553], [5.497, 5.329, 11.431], [9.456, 5.36, 5.257], [0.859, 9.403, 10.142], [3.315, 7.041, 8.558], [2.04, 9.171, 11.226], [6.702, 0.357, 12.676], [8.207, 6.273, 7.404], [3.06, 4.377, 6.312], [7.349, 2.369, 7.0], [5.756, 5.697, 16.585], [10.034, 4.573, 24.427], [6.537, 7.38, 24.482], [8.392, 4.934, 20.33], [1.287, 8.531, 24.051], [10.036, 9.823, 24.428], [8.284, 3.281, 24.056], [2.816, 8.229, 19.451], [1.286, 7.062, 22.661], [1.284, 4.537, 22.469], [3.034, 4.574, 24.423], [9.45, 3.592, 16.517], [1.247, 6.235, 18.308], [3.036, 0.698, 22.953], [4.589, 2.736, 16.922], [8.287, 8.53, 24.056], [6.532, 2.131, 24.483], [6.534, 0.694, 22.958], [1.285, 3.282, 24.051], [8.283, 1.81, 22.669], [6.497, 0.794, 20.889], [3.036, 5.948, 22.953], [8.362, 1.508, 20.348], [4.794, 9.787, 22.47], [2.228, 9.28, 16.333], [3.036, 7.384, 24.478], [4.791, 4.538, 22.471], [4.786, 3.281, 24.053], [2.986, 0.791, 20.857], [5.876, 0.215, 18.365], [1.344, 7.103, 20.161], [8.286, 7.06, 22.667], [7.09, -0.216, 14.148], [6.467, 5.661, 20.797], [8.284, 4.534, 22.473], [4.375, 7.073, 19.313], [0.976, 2.596, 20.683], [4.717, 0.106, 20.188], [4.788, 7.062, 22.665], [10.033, 0.695, 22.956], [3.516, 6.514, 17.268], [9.591, 3.301, 20.502], [10.058, 6.022, 20.803], [6.947, 3.247, 19.939], [8.284, 9.785, 22.473], [6.302, 2.188, 18.099], [6.535, 4.572, 24.43], [5.474, 8.689, 19.885], [4.888, 4.967, 18.69], [8.688, 5.087, 18.364], [1.284, 9.787, 22.469], [10.109, 1.648, 17.14], [10.038, 7.383, 24.479], [6.896, 8.934, 18.332], [4.789, 8.531, 24.054], [1.283, 1.81, 22.662], [2.927, 2.679, 18.29], [6.453, 1.396, 15.908], [8.352, 1.759, 18.314], [0.917, 2.274, 18.669], [6.537, 5.945, 22.957], [4.786, 1.812, 22.664], [10.034, 5.946, 22.955], [6.536, 9.821, 24.432], [3.037, 9.824, 24.422], [8.88, 0.896, 15.586], [3.033, 2.134, 24.477], [4.72, 2.238, 19.41], [4.986, 4.083, 20.41], [2.738, 3.5, 20.134], [10.036, 2.133, 24.48], [8.389, 9.96, 19.611], [3.103, 0.644, 17.872], [1.492, 6.003, 15.762], [7.514, 0.266, 15.54], [8.818, 8.111, 18.231], [4.739, 1.996, 15.319], [10.624, 8.692, 19.88], [9.608, 9.242, 18.904], [1.415, 1.269, 16.206], [2.541, 0.206, 16.48], [2.169, 5.786, 17.159], [3.062, 7.305, 14.314], [1.573, 5.651, 13.226], [1.592, 6.798, 14.352], [7.91, 5.723, 16.061], [0.516, 7.763, 14.235], [2.321, 4.274, 17.215], [6.955, 3.865, 17.059], [7.352, 9.598, 16.464], [8.374, 4.582, 16.948], [3.688, 0.55, 15.377], [5.704, 7.169, 15.2], [5.974, 7.233, 17.892], [4.644, 4.881, 15.026], [4.595, 6.419, 14.114], [3.192, 6.06, 20.748], [10.221, -0.244, 17.939], [10.208, 0.944, 20.878]]}, "run_times": ["melt and quench of 2 cells with the learned potential PET-MAD, 64 runs (171 atoms): 2,592 to 8,457 s each on 4 vCPUs (AMD EPYC, Intel Xeon).", "r²SCAN relaxation, 127 runs (171 atoms): 116 to 1,870 s each on 16 vCPUs (AMD EPYC, Intel Xeon).", "HSE06 single point, 4 runs (171 atoms): 499 to 594 s each on 16 vCPUs (AMD EPYC)."]}